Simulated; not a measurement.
{"formula": "MnAm(SeO3)2Cl", "space_group": "P-1", "property": "magnetic ground state among collinear orders", "method": {"name": "r²SCAN+U (U = 1.7 eV on Mn)", "program": "dft", "known_error": "On oxides and halides with a U in our tests, it told rightly whether a magnet has a net moment or is an antiferromagnet in 158 of 184, missed measured ordered moments by 0.3 μB on average, and gave an order to 10 of 11 that really have none."}, "notes": ["The moments are spins alone, and a site's is that within a sphere whose radius is about 0.4 of its atom's shortest bond.", "The values with spin–orbit coupling rest on a further run, with no atom moved and the spins started along c. All the others leave it out.", "Nearly all the compounds of Am from which the hull is built are copies of like elements' compounds, so a missing competing phase is likelier than usual.", "A partly filled 5f shell has several states in r²SCAN, and a calculation can end in one that is up to 0.1 eV per atom above the lowest, with another gap and another ranking of the magnetic orders. In our tests against measurement, r²SCAN bound trivalent americium too weakly, by about 0.8 eV for each Am atom, and tetravalent by 0.4. So it can make americium divalent where it really isn't.", "The moments on americium are the spins alone, without the orbital moment. In trivalent americium, the usual kind, the orbital moment cancels the spin, so americium may really have no moment.", "r²SCAN puts the filled 5f levels of americium too high and the empty ones too low, so the real gap may be much wider than r²SCAN's, as it was by 1.5 to 2 eV in our tests of three dioxides.", "With spin–orbit coupling a gap in r²SCAN+U is usually too narrow, so it needn't be nearer the real one than the gap without."], "caution": "Some of these results are doubtful; see the notes after them.", "values": {"magnetic_order": "ferromagnetic", "kind_of_order_is_decided_in_this_method": false, "net_moment_μB_per_formula_unit": 11.0, "magnetisation_T": 0.72, "site_moments_μB": {"Mn": 4.24, "Am": 5.49, "Cl": 0.03}, "with_spin_orbit": {"sizes_of_spin_moments_μB": {"Mn": 4.24, "Am": 5.3}, "net_spin_moment_μB_per_formula_unit": 10.83}, "without_it_on_the_same_k_points": {"sizes_of_spin_moments_μB": {"Mn": 4.24, "Am": 5.49}, "net_spin_moment_μB_per_formula_unit": 11.0}, "list_of_orders": [{"order": "parallel spins", "energy_meV_per_magnetic_atom": 0}, {"order": "spins opposed in none of the Mn–Mn pairs at 3.52 Å, none at 4.03 Å, none of the Am–Am pairs at 4.18 Å and all at 4.29 Å", "energy_meV_per_magnetic_atom": 0.1}, {"order": "spins opposed in all of the Mn–Mn pairs at 3.52 Å, all at 4.03 Å, none of the Am–Am pairs at 4.18 Å and none at 4.29 Å", "energy_meV_per_magnetic_atom": 0.5}, {"order": "Am opposed to Mn", "energy_meV_per_magnetic_atom": 1.6}]}, "structure": {"cell": {"a": 7.069, "b": 7.266, "c": 8.145, "alpha": 86.53, "beta": 71.36, "gamma": 64.41}, "sites": [["Mn", "2i", 0.1968, 0.0948, 0.4774], ["Am", "2i", 0.1797, 0.1727, 0.9636], ["Se", "2i", 0.1748, 0.5244, 0.6757], ["Se", "2i", 0.2984, 0.7374, 0.181], ["Cl", "2i", 0.4334, 0.8532, 0.6647], ["O", "2i", 0.0825, 0.2737, 0.2795], ["O", "2i", 0.0996, 0.8868, 0.0922], ["O", "2i", 0.1135, 0.32, 0.6791], ["O", "2i", 0.1701, 0.8339, 0.3936], ["O", "2i", 0.1847, 0.5149, 0.8834], ["O", "2i", 0.4493, 0.8739, 0.1106]], "relaxed_in": "r²SCAN+U (U = 1.7 eV on Mn)", "starting_structure": "a guess, made by putting other elements into another crystal's structure, with its cell estimated from like compounds, by learned potentials and a fit to DFT's volumes"}, "ground_state": {"method": "r²SCAN+U", "program": "dft", "energy_above_hull_meV_per_atom": 0}, "notes_on_the_results": {"notes": ["By their coarse meshes of k-points, the list's energies can be several meV off.", "The magnetic order is undecided, since the lowest states are too close to rank with confidence. One of them has opposed spins and no net moment, and the values are for another.", "This is the lowest state found from 34 collinear starts. The list's distances and energies, per Mn or Am atom, are from rougher runs with fewer k-points, on the structure relaxed from parallel spins. With the full k-points, and relaxed only where that promised a gain, the best other state lies 0.1 meV per Mn or Am atom higher. The gap depends on the order: in r²SCAN+U and on the same k-points, another state, with opposed spins and no net moment, has a gap that is 0.09 eV wider. In the rougher runs, an opposed order at +1.4 meV per Mn or Am atom has a gap in r²SCAN+U that is 0.18 eV wider than parallel spins'. The list leaves out further states, from +0.7 up."]}}